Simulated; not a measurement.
{"formula": "MgCd2Se2S", "space_group": "Cmc2_1", "property": "point defect", "of": {"defect": "Mg vacancy"}, "method": {"name": "DD-RSH-CAM supercell at one k-point, with the atoms held where r²SCAN+rVV10 left them after a search in PBEsol, and corrected for its size", "program": "VASP 6.6.1, with our DFT code for the band gap and the permittivities, and pydefect 0.10.1 for the correction"}, "notes": ["Charges from +4 to −2 were calculated, in a supercell of 48 atoms whose images lie 10.0 Å apart. There, at one mean-value k-point, away from Γ, VASP relaxed 43 defect structures with PBEsol, and then, with r²SCAN+rVV10, the best at each charge that the defect held. A relaxation stops, often at its first step in the second functional, once it is predicted to gain under 4 meV more in the first or 8 meV in the second, and that gain is counted. One that runs out of steps may have up to 50 meV left. The size correction (after Kumagai and Oba) uses a static permittivity of 8.1 to 8.7 by axis.", "The remaining notes are on the crystal's structure and ground state.", "The gap in r²SCAN+rVV10 is typically 20 to 30% too narrow, by our tests."], "caution": "Some of these results are doubtful; see the notes after them.", "values": {"host_band_gap_eV": 3.13, "stable_charges": [4, 2, 0, -2], "further_charges_may_be_stable": true, "transition_levels": [{"charges": "+4/+2", "above_valence_band_eV": 0.29, "below_conduction_band_eV": 2.84}, {"charges": "+2/0", "above_valence_band_eV": 1.25, "below_conduction_band_eV": 1.88}, {"charges": "0/-2", "above_valence_band_eV": 1.58, "below_conduction_band_eV": 1.55}]}, "structure": {"cell": {"a": 12.679, "b": 7.286, "c": 6.844}, "sites": [["Mg", "4a", 0, 0.153, 0], ["Cd", "8b", 0.1608, 0.3266, 0.4818], ["Se", "8b", 0.1607, 0.327, 0.869], ["S", "4a", 0, 0.1538, 0.3571]], "relaxed_in": "r²SCAN+rVV10", "starting_structure": "a calculated one from the Alexandria database"}, "ground_state": {"method": "r²SCAN+rVV10", "program": "our DFT code", "energy_above_hull_meV_per_atom": 42, "magnetic_order": "none"}, "notes_on_the_results": {"notes": ["VASP then ran DD-RSH-CAM on eight of the defect's structures and on the perfect cell, with the atoms held. Those are the states that were stable in r²SCAN or might become so, and the hybrid hasn't tested any other charge. The valence-band top is the perfect cell's highest level, moved by r²SCAN's step from its k-point to the true top, and the gap of 3.1 eV is DD-RSH-CAM's by our DFT code. DD-RSH-CAM's share of exact exchange falls from 100% at short range to 19% at long range, which is the inverse of the crystal's electronic permittivity, and is half way between at 0.4 Å.", "As the Fermi level rises through the gap, the defect's charge goes from +4 to +2, then 0, then −2. (+4/+2) lies 0.29 eV above the valence-band top and 2.84 eV below the conduction-band bottom. It takes more than one electron at once (negative U), and there the charge +3 lies 0.11 eV higher. (+2/0) lies 1.25 eV above the valence-band top and 1.88 eV below the conduction-band bottom. It takes more than one electron at once (negative U), and there the charge +1 lies 0.43 eV higher. (0/−2) lies 1.58 eV above the valence-band top and 1.55 eV below the conduction-band bottom. It takes more than one electron at once, but there the charge −1 lies 0.07 eV higher, so near that a negative U isn't shown.", "Counting from the valence-band top, the study from r²SCAN+rVV10's energies, in HSE06's gap of 2.5 eV, has (+2/0) at 0.71 eV; (0/−1) unsettled at 0.72 eV; (−1/−2) at 1.36 eV. That puts (+2/0) 1.75 eV and (−1/−2) 1.11 eV below HSE06's conduction-band bottom. That study's energy at a charge of −1 isn't plain r²SCAN's, whose self-interaction tends to spread a carrier. The trapped hole's energy is taken from its orbital, as calculated in the same structure without that carrier.", "At a charge of −2, its 2 nearest S (at first 2.44 Å away) move about 0.05 Å inwards, and its 2 nearest Se (at first 2.56 Å away) move about 0.25 Å inwards. At a charge of 0, its 2 nearest S (at first 2.44 Å away) move about 0.1 Å inwards, and its 2 nearest Se (at first 2.56 Å away) move about 0.6 Å inwards, and two Se have formed a bond of 2.42 Å. At a charge of +2, one Se atom nearby moves 3.1 Å, into the empty site, and then has 2 S at 2.48 Å and 1 Se at 2.54 Å. At a charge of +4, one Se atom nearby moves 2.2 Å, into the empty site, and then has 1 S at 2.25 Å and 1 Se at 2.29 Å, while one other Se atom moves 1.9 Å towards the site, and 4 atoms have between them formed 2 S–Se bonds of 2.26 Å and 1 Se–Se bond of 2.29 Å.", "At a charge of +1, DD-RSH-CAM leaves a force of 0.9 eV/Å, net of any in the perfect cell, on an atom of a localised state that misses being stable by 0.43 eV, so that state might gain up to some tenths of an eV by relaxing. With self-interaction taken out, the study in r²SCAN traps a hole 1.36 eV from the valence-band top, at a charge of −1. Methods can differ by half an eV or more on such a carrier, even on one structure.", "At a charge of 0 at least one starting structure didn't settle, or rearranged the whole cell, and is left out. At a charge of 0 or above, the vacancy's holes can bond the anions around it in many ways. So further starting structures brought those anions together, or moved one towards the empty site. The most promising new structures, if any, were also relaxed in r²SCAN+rVV10, and count where it finds them clearly lower. A still lower one isn't ruled out. That near the valence-band top, and at so high a charge, (+4/+2) may not lie in the gap at all, given the error of the correction for the cell's size.", "At a charge of +2 it has in effect become Se on Mg's site beside a vacancy of Se. No barrier to that change was calculated, so a plain vacancy may persist, with other levels. Only the nearest neighbours are listed, so longer bonds may be left out."], "on_the_method": {"known_error": "This sort of defect wasn't checked systematically, but donors' levels deeper than 0.1 eV were 0.4 eV from measured ones on average, and anion vacancies' 0.2 eV."}}, "run_times": {"this_property": ["Our DFT code, r²SCAN DFPT permittivity and Born charges with their ground state (12 atoms, 60 k-points, 5×5×5 k-mesh for the density and further k-points of its own for the field's response): 70 s on 16 vCPUs (AMD EPYC).", "Our DFT code, RPA@r²SCAN dielectric matrix at one q-point with its ground state (12 atoms, 4 k-points, 1,319 empty bands, 150 eV screening cutoff): 55 s on 16 vCPUs (AMD EPYC).", "Our DFT code, DD-RSH-CAM single point (12 atoms, 36 k-points): 1.8 min on 16 vCPUs (AMD EPYC).", "Our DFT code, DD-RSH-CAM's screened stand-in single point with band energies (12 atoms, 36 k-points, bands at 1 k-point): 1.8 min on 16 vCPUs (AMD EPYC).", "Our DFT code, r²SCAN single point, 2 runs (12 atoms): 14 s (36 k-points) and 30 s (120 k-points) on 4 vCPUs (AMD EPYC).", "Our DFT code, r²SCAN single point with band energies, 2 runs (12 atoms, 36 k-points): 13 s (bands at 4 k-points) and 38 s (bands at 55 k-points) on 4 vCPUs (AMD EPYC).", "Our DFT code, HSE06 single point with band energies (12 atoms, 36 k-points, bands at 1 k-point): 86 s on 16 vCPUs (AMD EPYC).", "Our DFT code, r²SCAN single point with band energies (12 atoms, 64 k-points, bands at 4 k-points): 12 s on 4 vCPUs (AMD EPYC 9R45).", "Our DFT code, r²SCAN DFPT Γ-point phonons, permittivity and Born charges with their ground state (12 atoms, 60 k-points, 5×5×5 k-mesh for the density and further k-points of its own for the field's response): 7.2 min on 4 vCPUs (Intel Xeon 6975P-C).", "pydefect, finite-size charge corrections, 55 runs: 2 to 3 s each on 4 vCPUs (AMD EPYC), summing to 2.2 min.", "Its runs, timed or not, include those on the perfect crystal, and the semilocal search for the defect's structures."]}}